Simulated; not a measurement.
{"formula": "CeSi2P6", "space_group": "Cmc2_1", "property": "a calculation that gave no result", "of": {"calculation": "a calculation of effective masses"}, "method": {"name": "a calculation of effective masses, for the crystal as relaxed in r²SCAN", "program": "dft"}, "notes": ["The remaining notes are on the crystal's structure and ground state.", "r²SCAN leaves the 4f electron of trivalent Ce at the Fermi level, which can make an insulator a metal. A partly filled 4f shell has several states in r²SCAN, and a calculation can end in one that is up to 0.1 eV per atom above the lowest.", "In our tests on intermetallic compounds and pnictides of trivalent Ce, HSE06 narrowed the gap in over a third, and widened it in most others. So the gap in r²SCAN can be too wide as well as too narrow.", "r²SCAN can choose the wrong magnetic order, or give one to a crystal that really has none."], "caution": "The crystal's structure or ground state is in some doubt; see the notes after the results.", "structure": {"cell": {"a": 10.159, "b": 28.215, "c": 10.396}, "sites": [["Ce", "4a", 0, 0.041, 0], ["Ce", "4a", 0, 0.2342, 0.4614], ["Ce", "4a", 0, 0.3098, 0.9803], ["Ce", "4a", 0, 0.4191, 0.5747], ["Si", "8b", 0.1605, 0.0807, 0.3982], ["Si", "8b", 0.1705, 0.4338, 0.2171], ["Si", "8b", 0.171, 0.1783, 0.191], ["Si", "8b", 0.1771, 0.1649, 0.857], ["P", "4a", 0, 0.0427, 0.2966], ["P", "4a", 0, 0.0773, 0.7201], ["P", "4a", 0, 0.1558, 0.7226], ["P", "4a", 0, 0.2271, 0.1747], ["P", "4a", 0, 0.3186, 0.7003], ["P", "4a", 0, 0.3454, 0.3685], ["P", "4a", 0, 0.4249, 0.9371], ["P", "4a", 0, 0.4689, 0.1131], ["P", "8b", 0.1532, 0.0472, 0.5971], ["P", "8b", 0.1547, 0.3544, 0.2224], ["P", "8b", 0.1598, 0.4576, 0.8228], ["P", "8b", 0.1641, 0.2674, 0.6895], ["P", "8b", 0.1996, 0.4709, 0.4034], ["P", "8b", 0.2022, 0.1565, 0.3985], ["P", "8b", 0.2045, 0.1225, 0.0391], ["P", "8b", 0.2065, 0.242, 0.8866]], "relaxed_in": "r²SCAN", "starting_structure": "a calculated one from the Open Quantum Materials Database"}, "ground_state": {"method": "r²SCAN", "program": "dft", "energy_above_hull_meV_per_atom": 0, "magnetic_order": "ferromagnetic", "kind_of_order_is_decided_in_this_method": false}, "notes_on_the_results": {"notes": ["It was stopped before it finished.", "The remaining notes are on the crystal's structure and ground state.", "The magnetic order is undecided, since the lowest states are too close to rank with confidence."]}, "run_times": {"this_calculation": ["r²SCAN single point with band energies, with its SCF unconverged, 57 runs (72 atoms, 48 k-points, spin-polarised): from 20 min (bands at 70 k-points) to 2.5 h (bands at 1 k-point) on 16 vCPUs, summing to 54 h.", "r²SCAN single point with band energies, 28 runs (72 atoms, 48 k-points, spin-polarised): from 18 min (bands at 12 k-points) to 97 min (bands at 70 k-points) on 32 vCPUs, summing to 27 h.", "BoltzTraP2, band interpolation and Boltzmann transport, 2 runs (72 atoms): 3 s (31 bands, 149 irreducible k-points) and 5 s (32 bands, 357 irreducible k-points) on 4 vCPUs.", "Together these used 1710 vCPU-hours."]}}